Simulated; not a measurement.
{"series": "A free film of antipolar orthorhombic (Pbca) ZrO2 with (211) faces, 5 layers of cations thick, at its crystal's own lattice, with both faces ended alike", "what_changes": "the ending", "about": "These values are gathered from the members' own records, and the series may have further members that aren't given here. A pair of members is compared in the methods that have both. The methods disagree on it if two put it in opposite orders, each by more than any stated margin, and it's otherwise too close to tell if one is within that margin. Signs are counted likewise. A percentage is null where the mean size is within the margin. Agreement between methods doesn't show that they're right.", "quantities": [{"quantity": "the film's gap, in eV", "methods_and_checks": [{"for": ["bare"], "about": "Single points, in VASP unless another code is named, on r²SCAN+rVV10 structures that the learned potential PET-MAD searched, at 0 K with static nuclei. One-shot HSE06 is HSE06's energy and levels on r²SCAN+rVV10's orbitals, without self-consistency. The crystals' ionisation energies in HSE06, one-shot or self-consistent, against 9 from photoemission on oxides and GaN: 7% off on average (our mark is 10%), and 3 are too large in size; the changes between them are 71% off (mark 50%), and 24 of 27 go the right way. This missed our marks. A search with twice the effort, from another seed, found a lower form, by over 0.02 J/m², in 0 of 40 bare films that keep their phase. The largest gain was 0.00 J/m², or 0% of their mean surface energy. The records give the forms so found, but a film with no such start may have missed as much. One-shot gaps are wider than self-consistent ones by 10% in TiO2, 32% in CeO2, and within 5% of them in our other compounds that had both."}, {"for": ["4 × (H2O taken up) on each face", "8 × (H2O taken up) on each face", "3 × (HF taken up) on each face", "4 × (O replaced by NH) on each face"], "about": "Single points, in VASP unless another code is named, on r²SCAN+rVV10 structures that the learned potential PET-MAD searched, at 0 K with static nuclei. One-shot HSE06 is HSE06's energy and levels on r²SCAN+rVV10's orbitals, without self-consistency. The crystals' ionisation energies in HSE06, one-shot or self-consistent, against 9 from photoemission on oxides and GaN: 7% off on average (our mark is 10%), and 3 are too large in size; the changes between them are 71% off (mark 50%), and 24 of 27 go the right way. This missed our marks. A search with twice the effort, from another seed, found a lower form, by over 0.02 J/m², in 3 of 34 films with an ending or moved ions that keep their phase. The largest gain was 0.09 J/m², or 8% of their mean surface energy. The records give the forms so found, but a film with no such start may have missed as much. With hydrogen on the faces, the levels depend on which of several nearly tied arrangements is lowest. In 33 of our first 94 watered films with several forms, those within 0.1 eV of each other differed by over 0.5 eV in the vacuum's step, and by up to 1.9 eV, or 30% of an ionisation energy. One-shot gaps are wider than self-consistent ones by 10% in TiO2, 32% in CeO2, and within 5% of them in our other compounds that had both."}, {"for": ["4 × (O replaced by 2 F) on each face"], "about": "Single points, in VASP unless another code is named, on r²SCAN+rVV10 structures that the learned potential PET-MAD searched, at 0 K with static nuclei. One-shot HSE06 is HSE06's energy and levels on r²SCAN+rVV10's orbitals, without self-consistency. The crystals' ionisation energies in HSE06, one-shot or self-consistent, against 9 from photoemission on oxides and GaN: 7% off on average (our mark is 10%), and 3 are too large in size; the changes between them are 71% off (mark 50%), and 24 of 27 go the right way. This missed our marks. A search with twice the effort, from another seed, found a lower form, by over 0.02 J/m², in 3 of 34 films with an ending or moved ions that keep their phase. The largest gain was 0.09 J/m², or 8% of their mean surface energy. The records give the forms so found, but a film with no such start may have missed as much. One-shot gaps are wider than self-consistent ones by 10% in TiO2, 32% in CeO2, and within 5% of them in our other compounds that had both."}], "members": [{"member": "bare", "r²SCAN+rVV10": 4.0, "one-shot HSE06": 5.19}, {"member": "4 × (H2O taken up) on each face", "r²SCAN+rVV10": 4.42, "one-shot HSE06": 5.64}, {"member": "8 × (H2O taken up) on each face", "note": "Some of its molecules are on no cation, and its levels depend on how those are turned, so they aren't compared."}, {"member": "3 × (HF taken up) on each face", "r²SCAN+rVV10": 4.41, "one-shot HSE06": 5.63}, {"member": "4 × (O replaced by 2 F) on each face", "r²SCAN+rVV10": 4.38, "one-shot HSE06": 5.59}, {"member": "4 × (O replaced by NH) on each face", "r²SCAN+rVV10": 3.91, "one-shot HSE06": 5.0}], "agreement": {"margin": 0.05, "one-shot HSE06 against r²SCAN+rVV10": {"on_each_member's_sign": {"agree": 5, "disagree": 0}, "on_each_pair's_order": {"agree": 7, "disagree": 0, "too_close_to_tell": 3}, "mean_difference": 1.19, "mean_absolute_difference_as_percent_of_the_mean_size": 28.1, "mean_absolute_difference_in_changes_between_members_as_percent_of_their_mean_size": 20.3}}}, {"quantity": "the crystal's ionisation energy through the film's faces, as their mean, in eV", "methods_and_checks": [{"for": ["bare"], "about": "Single points, in VASP unless another code is named, on r²SCAN+rVV10 structures that the learned potential PET-MAD searched, at 0 K with static nuclei. One-shot HSE06 is HSE06's energy and levels on r²SCAN+rVV10's orbitals, without self-consistency. The crystals' ionisation energies in HSE06, one-shot or self-consistent, against 9 from photoemission on oxides and GaN: 7% off on average (our mark is 10%), and 3 are too large in size; the changes between them are 71% off (mark 50%), and 24 of 27 go the right way. This missed our marks. A search with twice the effort, from another seed, found a lower form, by over 0.02 J/m², in 0 of 40 bare films that keep their phase. The largest gain was 0.00 J/m², or 0% of their mean surface energy. The records give the forms so found, but a film with no such start may have missed as much. One-shot gaps are wider than self-consistent ones by 10% in TiO2, 32% in CeO2, and within 5% of them in our other compounds that had both."}, {"for": ["4 × (H2O taken up) on each face", "8 × (H2O taken up) on each face", "3 × (HF taken up) on each face", "4 × (O replaced by NH) on each face"], "about": "Single points, in VASP unless another code is named, on r²SCAN+rVV10 structures that the learned potential PET-MAD searched, at 0 K with static nuclei. One-shot HSE06 is HSE06's energy and levels on r²SCAN+rVV10's orbitals, without self-consistency. The crystals' ionisation energies in HSE06, one-shot or self-consistent, against 9 from photoemission on oxides and GaN: 7% off on average (our mark is 10%), and 3 are too large in size; the changes between them are 71% off (mark 50%), and 24 of 27 go the right way. This missed our marks. A search with twice the effort, from another seed, found a lower form, by over 0.02 J/m², in 3 of 34 films with an ending or moved ions that keep their phase. The largest gain was 0.09 J/m², or 8% of their mean surface energy. The records give the forms so found, but a film with no such start may have missed as much. With hydrogen on the faces, the levels depend on which of several nearly tied arrangements is lowest. In 33 of our first 94 watered films with several forms, those within 0.1 eV of each other differed by over 0.5 eV in the vacuum's step, and by up to 1.9 eV, or 30% of an ionisation energy. One-shot gaps are wider than self-consistent ones by 10% in TiO2, 32% in CeO2, and within 5% of them in our other compounds that had both."}, {"for": ["4 × (O replaced by 2 F) on each face"], "about": "Single points, in VASP unless another code is named, on r²SCAN+rVV10 structures that the learned potential PET-MAD searched, at 0 K with static nuclei. One-shot HSE06 is HSE06's energy and levels on r²SCAN+rVV10's orbitals, without self-consistency. The crystals' ionisation energies in HSE06, one-shot or self-consistent, against 9 from photoemission on oxides and GaN: 7% off on average (our mark is 10%), and 3 are too large in size; the changes between them are 71% off (mark 50%), and 24 of 27 go the right way. This missed our marks. A search with twice the effort, from another seed, found a lower form, by over 0.02 J/m², in 3 of 34 films with an ending or moved ions that keep their phase. The largest gain was 0.09 J/m², or 8% of their mean surface energy. The records give the forms so found, but a film with no such start may have missed as much. One-shot gaps are wider than self-consistent ones by 10% in TiO2, 32% in CeO2, and within 5% of them in our other compounds that had both."}], "members": [{"member": "bare", "r²SCAN+rVV10": 7.42, "one-shot HSE06": 8.17}, {"member": "4 × (H2O taken up) on each face", "r²SCAN+rVV10": 6.42, "one-shot HSE06": 7.17}, {"member": "8 × (H2O taken up) on each face", "note": "Some of its molecules are on no cation, and its levels depend on how those are turned, so they aren't compared."}, {"member": "3 × (HF taken up) on each face", "r²SCAN+rVV10": 7.17, "one-shot HSE06": 7.92}, {"member": "4 × (O replaced by 2 F) on each face", "r²SCAN+rVV10": 8.28, "one-shot HSE06": 9.03}, {"member": "4 × (O replaced by NH) on each face", "r²SCAN+rVV10": 6.41, "one-shot HSE06": 7.16}], "agreement": {"margin": 0.05, "one-shot HSE06 against r²SCAN+rVV10": {"on_each_member's_sign": {"agree": 5, "disagree": 0}, "on_each_pair's_order": {"agree": 9, "disagree": 0, "too_close_to_tell": 1}, "mean_difference": 0.75, "mean_absolute_difference_as_percent_of_the_mean_size": 10.5, "mean_absolute_difference_in_changes_between_members_as_percent_of_their_mean_size": 0.0}}}, {"quantity": "the mean surface stress, in N/m", "methods_and_checks": [{"for": ["bare"], "about": "Single points, in VASP unless another code is named, on r²SCAN+rVV10 structures that the learned potential PET-MAD searched, at 0 K with static nuclei. One-shot HSE06 is HSE06's energy and levels on r²SCAN+rVV10's orbitals, without self-consistency. It hasn't been checked against measurements. A search with twice the effort, from another seed, found a lower form, by over 0.02 J/m², in 0 of 40 bare films that keep their phase. The largest gain was 0.00 J/m², or 0% of their mean surface energy. The records give the forms so found, but a film with no such start may have missed as much."}, {"for": ["4 × (H2O taken up) on each face", "8 × (H2O taken up) on each face", "3 × (HF taken up) on each face", "4 × (O replaced by 2 F) on each face", "4 × (O replaced by NH) on each face"], "about": "Single points, in VASP unless another code is named, on r²SCAN+rVV10 structures that the learned potential PET-MAD searched, at 0 K with static nuclei. One-shot HSE06 is HSE06's energy and levels on r²SCAN+rVV10's orbitals, without self-consistency. It hasn't been checked against measurements. A search with twice the effort, from another seed, found a lower form, by over 0.02 J/m², in 3 of 34 films with an ending or moved ions that keep their phase. The largest gain was 0.09 J/m², or 8% of their mean surface energy. The records give the forms so found, but a film with no such start may have missed as much."}], "members": [{"member": "bare", "r²SCAN+rVV10": 3.62}, {"member": "4 × (H2O taken up) on each face", "r²SCAN+rVV10": 2.38}, {"member": "8 × (H2O taken up) on each face", "note": "Some of its molecules are on no cation, and its levels depend on how those are turned, so they aren't compared.", "r²SCAN+rVV10": 0.32}, {"member": "3 × (HF taken up) on each face", "r²SCAN+rVV10": 2.79}, {"member": "4 × (O replaced by 2 F) on each face", "r²SCAN+rVV10": 2.02}, {"member": "4 × (O replaced by NH) on each face", "r²SCAN+rVV10": 2.92}]}, {"quantity": "the mean surface energy of its two faces, against free H2O at 0 K, in J/m²", "methods_and_checks": ["Single points, in VASP unless another code is named, on r²SCAN+rVV10 structures that the learned potential PET-MAD searched, at 0 K with static nuclei. One-shot HSE06 is HSE06's energy and levels on r²SCAN+rVV10's orbitals, without self-consistency. r²SCAN+rVV10's adsorption energies of water, with no vibrations, against 10 heats measured on oxides' powders: 39% off on average (our mark is 25%), and 10 are too large in size; the changes between them are 59% off (mark 50%), and 26 of 33 go the right way. This missed our marks. r²SCAN+rVV10's adsorption energies of water and ammonia, with no vibrations, against 6 from thermal desorption off single faces of TiO2 and MgO: 24% off on average (our mark is 25%), and 5 are too large in size; the changes between them are 40% off (mark 50%), and 6 of 6 go the right way. This met our marks. r²SCAN+rVV10's surface energies with water, against 7 measured on powders: 62% off on average (our mark is 25%), and 0 are too large in size; the changes between them are 92% off (mark 50%), and 13 of 17 go the right way. This missed our marks. A search with twice the effort, from another seed, found a lower form, by over 0.02 J/m², in 3 of 34 films with an ending or moved ions that keep their phase. The largest gain was 0.09 J/m², or 8% of their mean surface energy. The records give the forms so found, but a film with no such start may have missed as much."], "members": [{"member": "4 × (H2O taken up) on each face", "r²SCAN+rVV10": 0.429, "r²SCAN": 0.305, "PBEsol": 0.266, "LDA": 0.203, "one-shot HSE06": 0.347}, {"member": "8 × (H2O taken up) on each face", "note": "Some of its molecules are on no cation, and its levels depend on how those are turned, so they aren't compared.", "r²SCAN+rVV10": -0.277, "r²SCAN": -0.304, "PBEsol": -0.366, "LDA": -0.701}], "agreement": {"margin": 0.02, "all methods": {"on_each_member's_sign": {"agree": 2, "disagree": 0}, "on_each_pair's_order": {"agree": 1, "disagree": 0}}, "r²SCAN against r²SCAN+rVV10": {"on_each_member's_sign": {"agree": 2, "disagree": 0}, "on_each_pair's_order": {"agree": 1, "disagree": 0}, "mean_difference": -0.0755, "mean_absolute_difference_as_percent_of_the_mean_size": 21.4, "mean_absolute_difference_in_changes_between_members_as_percent_of_their_mean_size": 13.7}, "PBEsol against r²SCAN+rVV10": {"on_each_member's_sign": {"agree": 2, "disagree": 0}, "on_each_pair's_order": {"agree": 1, "disagree": 0}, "mean_difference": -0.126, "mean_absolute_difference_as_percent_of_the_mean_size": 35.7, "mean_absolute_difference_in_changes_between_members_as_percent_of_their_mean_size": 10.5}, "LDA against r²SCAN+rVV10": {"on_each_member's_sign": {"agree": 2, "disagree": 0}, "on_each_pair's_order": {"agree": 1, "disagree": 0}, "mean_difference": -0.325, "mean_absolute_difference_as_percent_of_the_mean_size": 92.1, "mean_absolute_difference_in_changes_between_members_as_percent_of_their_mean_size": 28.0}}}, {"quantity": "the film's energy over the compound's usual crystal, against free H2O at 0 K, in meV per cation", "methods_and_checks": ["Single points, in VASP unless another code is named, on r²SCAN+rVV10 structures that the learned potential PET-MAD searched, at 0 K with static nuclei. One-shot HSE06 is HSE06's energy and levels on r²SCAN+rVV10's orbitals, without self-consistency. r²SCAN+rVV10's adsorption energies of water, with no vibrations, against 10 heats measured on oxides' powders: 39% off on average (our mark is 25%), and 10 are too large in size; the changes between them are 59% off (mark 50%), and 26 of 33 go the right way. This missed our marks. r²SCAN+rVV10's adsorption energies of water and ammonia, with no vibrations, against 6 from thermal desorption off single faces of TiO2 and MgO: 24% off on average (our mark is 25%), and 5 are too large in size; the changes between them are 40% off (mark 50%), and 6 of 6 go the right way. This met our marks. r²SCAN+rVV10's surface energies with water, against 7 measured on powders: 62% off on average (our mark is 25%), and 0 are too large in size; the changes between them are 92% off (mark 50%), and 13 of 17 go the right way. This missed our marks. A search with twice the effort, from another seed, found a lower form, by over 0.02 J/m², in 3 of 34 films with an ending or moved ions that keep their phase. The largest gain was 0.09 J/m², or 8% of their mean surface energy. The records give the forms so found, but a film with no such start may have missed as much."], "members": [{"member": "4 × (H2O taken up) on each face", "r²SCAN+rVV10": 142.9, "r²SCAN": 126.4, "PBEsol": 116.6, "LDA": 84.1, "one-shot HSE06": 153.1}, {"member": "8 × (H2O taken up) on each face", "note": "Some of its molecules are on no cation, and its levels depend on how those are turned, so they aren't compared.", "r²SCAN+rVV10": -57.7, "r²SCAN": -46.7, "PBEsol": -63.0, "LDA": -172.9}], "agreement": {"margin": 3.0, "all methods": {"on_each_member's_sign": {"agree": 2, "disagree": 0}, "on_each_pair's_order": {"agree": 1, "disagree": 0}}, "r²SCAN against r²SCAN+rVV10": {"on_each_member's_sign": {"agree": 2, "disagree": 0}, "on_each_pair's_order": {"agree": 1, "disagree": 0}, "mean_difference": -2.75, "mean_absolute_difference_as_percent_of_the_mean_size": 13.7, "mean_absolute_difference_in_changes_between_members_as_percent_of_their_mean_size": 13.7}, "PBEsol against r²SCAN+rVV10": {"on_each_member's_sign": {"agree": 2, "disagree": 0}, "on_each_pair's_order": {"agree": 1, "disagree": 0}, "mean_difference": -15.8, "mean_absolute_difference_as_percent_of_the_mean_size": 15.8, "mean_absolute_difference_in_changes_between_members_as_percent_of_their_mean_size": 10.5}, "LDA against r²SCAN+rVV10": {"on_each_member's_sign": {"agree": 2, "disagree": 0}, "on_each_pair's_order": {"agree": 1, "disagree": 0}, "mean_difference": -87.0, "mean_absolute_difference_as_percent_of_the_mean_size": 86.7, "mean_absolute_difference_in_changes_between_members_as_percent_of_their_mean_size": 28.1}}}, {"quantity": "the energy of the change from the bare film, against free H2O at 0 K, in eV for each (H2O taken up)", "methods_and_checks": ["Single points, in VASP unless another code is named, on r²SCAN+rVV10 structures that the learned potential PET-MAD searched, at 0 K with static nuclei. One-shot HSE06 is HSE06's energy and levels on r²SCAN+rVV10's orbitals, without self-consistency. r²SCAN+rVV10's adsorption energies of water, with no vibrations, against 10 heats measured on oxides' powders: 39% off on average (our mark is 25%), and 10 are too large in size; the changes between them are 59% off (mark 50%), and 26 of 33 go the right way. This missed our marks. r²SCAN+rVV10's adsorption energies of water and ammonia, with no vibrations, against 6 from thermal desorption off single faces of TiO2 and MgO: 24% off on average (our mark is 25%), and 5 are too large in size; the changes between them are 40% off (mark 50%), and 6 of 6 go the right way. This met our marks. r²SCAN+rVV10's surface energies with water, against 7 measured on powders: 62% off on average (our mark is 25%), and 0 are too large in size; the changes between them are 92% off (mark 50%), and 13 of 17 go the right way. This missed our marks. A search with twice the effort, from another seed, found a lower form, by over 0.02 J/m², in 3 of 34 films with an ending or moved ions that keep their phase. The largest gain was 0.09 J/m², or 8% of their mean surface energy. The records give the forms so found, but a film with no such start may have missed as much."], "members": [{"member": "4 × (H2O taken up) on each face", "r²SCAN+rVV10": -1.5, "r²SCAN": -1.334, "PBEsol": -1.317, "LDA": -1.75, "one-shot HSE06": -1.136}, {"member": "8 × (H2O taken up) on each face", "note": "Some of its molecules are on no cation, and its levels depend on how those are turned, so they aren't compared.", "r²SCAN+rVV10": -1.252, "r²SCAN": -1.1, "PBEsol": -1.108, "LDA": -1.518}], "agreement": {"margin": 0.03, "all methods": {"on_each_member's_sign": {"agree": 2, "disagree": 0}, "on_each_pair's_order": {"agree": 1, "disagree": 0}}, "r²SCAN against r²SCAN+rVV10": {"on_each_member's_sign": {"agree": 2, "disagree": 0}, "on_each_pair's_order": {"agree": 1, "disagree": 0}, "mean_difference": 0.159, "mean_absolute_difference_as_percent_of_the_mean_size": 11.6, "mean_absolute_difference_in_changes_between_members_as_percent_of_their_mean_size": 5.6}, "PBEsol against r²SCAN+rVV10": {"on_each_member's_sign": {"agree": 2, "disagree": 0}, "on_each_pair's_order": {"agree": 1, "disagree": 0}, "mean_difference": 0.163, "mean_absolute_difference_as_percent_of_the_mean_size": 11.9, "mean_absolute_difference_in_changes_between_members_as_percent_of_their_mean_size": 15.7}, "LDA against r²SCAN+rVV10": {"on_each_member's_sign": {"agree": 2, "disagree": 0}, "on_each_pair's_order": {"agree": 1, "disagree": 0}, "mean_difference": -0.258, "mean_absolute_difference_as_percent_of_the_mean_size": 18.8, "mean_absolute_difference_in_changes_between_members_as_percent_of_their_mean_size": 6.5}}}]}